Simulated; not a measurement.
{"formula": "InAsS3", "space_group": "Pnma", "property": "point defect", "of": {"defect": "Mg on In's site"}, "method": {"name": "r²SCAN+rVV10 supercell at one k-point, searched from several starting structures in PBEsol, corrected for its size, and set against HSE06's band edges", "program": "VASP 6.6.1, with our DFT code for the band edges and the permittivity, and pydefect 0.10.1 for the correction", "known_error": "Twenty-four acceptors' levels were 0.26 eV from measured ones on average, and mostly too deep; formation energies were 0.5 eV off for Schottky and Frenkel pairs, nearly all in halides, and a like calculation of neutral oxygen vacancies was 0.8 eV off."}, "notes": ["Charges from +1 to −1 were calculated, in a supercell of 60 atoms whose images lie 9.5 Å apart. There, at one mean-value k-point, away from Γ, VASP relaxed nine defect structures with PBEsol, and then, with r²SCAN+rVV10, the best at each charge that the defect held. A relaxation stops, often at its first step in the second functional, once it is predicted to gain under 4 meV more in the first or 8 meV in the second, and that gain is counted. One that runs out of steps may have up to 50 meV left. The size correction (after Kumagai and Oba) uses a static permittivity of 12 to 30 by axis.", "This Mg has no valence electron left to give once the defect's charge is −1, so at +1 the further holes are on the host's atoms. Only the nearest neighbours are listed, so longer bonds may be left out.", "The remaining notes are on the crystal's structure and ground state.", "The gap in r²SCAN+rVV10 is typically 20 to 30% too narrow, by our tests."], "caution": "Some of these results are doubtful; see the notes after them.", "structure": {"cell": {"a": 9.501, "b": 3.68, "c": 13.216}, "sites": [["In", "4c", 0.1467, 0.25, 0.0414], ["As", "4c", 0.0479, 0.25, 0.634], ["S", "4c", 0.0011, 0.25, 0.8794], ["S", "4c", 0.1583, 0.25, 0.4807], ["S", "4c", 0.3162, 0.25, 0.2001]], "relaxed_in": "r²SCAN+rVV10", "starting_structure": "a guess, made by putting other elements into another crystal's structure, and relaxing or resizing it with learned potentials"}, "values": {"host_band_gap_eV": 1.66, "stable_charges": [1, -1], "transition_levels": [{"charges": "+1/-1", "above_valence_band_eV": 0.66, "below_conduction_band_eV": 1.0}], "formation_energy_with_fermi_level_at_valence_band_top_eV": {"+1": 0.44, "-1": 1.76}, "formation_energy_with_fermi_level_in_mid_gap_eV": 0.93, "growth_for_these_energies": {"favours_the_defect": "most", "chemical_potentials_from_elements_at_0_K_eV": {"Mg": -3.52, "In": -1.93}, "in_equilibrium_with": ["the phases into which the crystal would decompose, in its place", "elemental S", "solid In₂S₃ from the Materials Project", "solid MgIn₂S₄ from the Materials Project"]}}, "ground_state": {"method": "r²SCAN+rVV10", "program": "our DFT code", "energy_above_hull_meV_per_atom": 43, "magnetic_order": "none"}, "notes_on_the_results": {"notes": ["Aligned by the mean electrostatic potential, HSE06's valence-band top lies 0.32 eV below r²SCAN+rVV10's, and its conduction-band bottom 0.24 eV above r²SCAN+rVV10's, whose gap is 1.10 eV with the supercell's settings. Unless it is said below, a deep level stays put while those edges move, so its depth changes by that edge's shift.", "The level (+1/−1) takes more than one electron at once (negative U), and there the charge 0 lies 0.14 eV higher with its hole self-trapped (and its self-interaction taken out).", "At a charge of −1, it has 6 S at 2.50 to 2.71 Å, where In had 6 S at 2.54 to 2.73 Å. At a charge of +1, it has 6 S at 2.51 to 2.67 Å, where In had 6 S at 2.54 to 2.73 Å, and lies 0.5 Å off the site, and 2 S atoms have moved 0.8 Å off their sites, and two S have formed a bond of 2.10 Å.", "These energies put the crystal 43 meV per atom above its competing phases of other formulas, so it is taken as level with them, which narrows the chemical potentials' range or fixes them.", "The following capture's numbers are only for information, and aren't settled, since one of its two states is never stable. At a charge of 0 the defect can capture an electron from the conduction-band bottom, which frees 1.14 eV. The atoms then move, by 2.1 amu^½ Å in mass-weighted distance, and give 0.28 eV to phonons, so the emission peaks at 0.86 eV. Of that relaxation, 0.11 eV is the correction for the cell's size, mostly for the ions' polarisation beyond it. The motion and its forces are only those within the cell. By the forces that set off that motion, the phonons' mean energy is 29 meV, and so the Huang–Rhys factor is 9.6. That makes the band 0.21 eV wide at half its height in the cold, and 0.30 eV at 300 K. The two states' parabolas cross 0.67 eV up, which is the classical barrier to capture without light. Any error in HSE06's gap passes into these energies. This capture is at the level (0/−1), 0.52 eV above the valence-band top and 1.14 eV below the conduction-band bottom. That isn't among the levels above, since the state at a charge of 0 misses being stable by 0.14 eV where it comes nearest. In that state the hole traps itself. 27% of its orbital is on one S, with 54% in all on five more S, up to 6.3 Å away. The first S's bond to Mg, of 2.50 Å, lengthens by 0.11 Å, and its 2 bonds to In, of 2.52 Å, lengthen by between 0.00 and 0.08 Å.", "With the Fermi level at the valence-band top, the formation energy is 1.25 eV at a charge of 0. By these runs that charge is never stable.", "The remaining notes are on the crystal's structure and ground state.", "An estimate puts this formula's other structure higher. It rests on a stored DFT result in our DFT code's r²SCAN, shifted by a fit to the scale of our DFT code's r²SCAN+rVV10. Only the shift depends on a structure that a learned potential relaxed."]}, "run_times": {"this_property": ["Our DFT code, r²SCAN single point, 2 runs (20 atoms): 17 s (20 k-points) and 25 s (84 k-points) on 4 vCPUs (AMD EPYC).", "Our DFT code, r²SCAN single point with band energies (20 atoms, 20 k-points, bands at 68 k-points): 10 s on 16 vCPUs (AMD EPYC).", "Our DFT code, r²SCAN single point with band energies, 3 runs (20 atoms, 20 k-points): from 14 s (bands at 7 k-points) to 28 s (bands at 18 k-points) on 4 vCPUs (AMD EPYC), summing to 58 s.", "Our DFT code, HSE06 single point with band energies (20 atoms, 32 k-points, bands at 3 k-points): 3.2 min on 32 vCPUs (Intel Xeon).", "Our DFT code, r²SCAN single point with band energies (20 atoms, 48 k-points, bands at 4 k-points): 23 s on 4 vCPUs (Intel Xeon).", "Our DFT code, r²SCAN DFPT Γ-point phonons, permittivity and Born charges with their ground state (20 atoms, 60 k-points, further k-points of its own for the field's response): 4.6 min on 16 vCPUs (Intel Xeon).", "pydefect, finite-size charge corrections, 14 runs: 2 to 5 s each on 4 vCPUs, summing to 39 s.", "Its runs, timed or not, include those on the perfect crystal, and any on an element, but not those behind its hull of competing phases."]}}